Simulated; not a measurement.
{"formula": "ZrIrCu4", "space_group": "F-43m", "property": "electric field gradients and quadrupole couplings", "method": {"name": "r²SCAN", "program": "dft", "known_error": "In our tests on 74 crystals, 83 quadrupole couplings of various elements lay typically 10% from the measured ones, and within 25% four times in five, though small ones can be far off."}, "notes": ["The gradients are for atoms at rest. Vzz is the tensor's principal value of largest size. A coupling is the size of eQVzz/h, for the isotope's tabulated quadrupole moment Q (Stone, IAEA, INDC(NDS)-0833, 2021).", "Spin–orbit coupling is left out, which can move the gradients at and beside Ir. In our tests it moved some heavy elements' by next to nothing, and Bi's in Bi₂Se₃ by over half."], "caution": "Some of these results are doubtful; see the notes after them.", "structure": {"cell": {"a": 6.819}, "sites": [["Zr", "4a", 0, 0, 0], ["Ir", "4c", 0.25, 0.25, 0.25], ["Cu", "16e", 0.6244, 0.6244, 0.6244]], "relaxed_in": "r²SCAN", "starting_structure": "a calculated one from the Alexandria database"}, "values": {"sites": {"Zr": {"Vzz_1e21_V_per_m2": 0.0}, "Ir": {"Vzz_1e21_V_per_m2": 0.0}, "Cu": {"Vzz_1e21_V_per_m2": 0.07, "asymmetry": 0.0, "Vzz_axis": "along ⟨111⟩", "isotope": "63Cu", "quadrupole_coupling_size_MHz": 0.349, "highest_NQR_line_MHz": 0.174}}}, "ground_state": {"method": "r²SCAN", "program": "dft", "energy_above_hull_meV_per_atom": 26, "magnetic_order": "none"}, "notes_on_the_results": {"notes": ["At Cu, a coarser mesh of k-points changes the gradient by 14%.", "Among the atoms of Cu, Vzz lies along 4 different directions.", "By Löwdin's projections, Cu's d orbitals hold 9.72 electrons, and dxy + dx²−y² − (dxz + dyz)/2 − dz² is −0.01, with z along the axis of Vzz. These counts move charge from anions to cations, so they compare only between sites with like neighbours, and to about 0.03 electron. A positive imbalance makes Vzz more positive, but uneven p orbitals, which aren't counted, often outweigh it."]}, "run_times": {"this_property": ["r²SCAN single point with electric field gradients, 2 runs (6 atoms): 14 s (13×13×13 k-mesh) and 28 s (17×17×17 k-mesh) on 4 vCPUs (AMD EPYC).", "r²SCAN single point (6 atoms, 10×10×10 k-mesh): 12 s on 4 vCPUs (AMD EPYC).", "Together these used 3.6 vCPU-minutes."]}}